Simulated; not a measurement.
{"formula": "Cu2Cr3SnS8", "space_group": "R-3m", "property": "relaxed structure and formation energy", "method": {"name": "r²SCAN", "program": "dft", "known_error": "On magnetic metals in our tests, it missed measured formation enthalpies by 0.08 eV per atom and volumes by 2% on average. Its competing phases and elements may have used any of our builds. Put on one zero, their energies agreed within 0.13 meV per atom in nine of ten, but about one magnetic run in fifty ended in another state."}, "notes": ["A learned potential took the relaxation's first steps, and DFT finished it. No distortion of lower symmetry was looked for, except any that an order of spins or orbitals brings, so the crystal may be unstable against one.", "The values with spin–orbit coupling rest on a further run, with no atom moved and the spins started along c. All the others leave it out.", "The hull is built from a list of measured and predicted phases of these elements, in the same method. Most of those were relaxed by a learned potential and then loosely by DFT, which in a few left the potential's cell as it was.", "In our tests the cohesive energies of 22 transition metals missed by 0.4 eV per atom on average, and a compound carries its elements' errors in proportion.", "The states at the Fermi level are averaged over about 0.1 eV.", "A label such as S1 counts that element's sites, in the structure's order.", "Our list of phases has no other structure of this formula, so none was compared.", "Without a U, r²SCAN can turn an insulating sulfide or selenide with moments into a metal, as r²SCAN did GaV₄S₈ in our tests, though most such metals had no gap in HSE06 either.", "r²SCAN can give a metal moments that are too large, or that the real one lacks, and can choose the wrong order."], "structure": {"cell": {"a": 7.039, "c": 17.609}, "sites": [["Cu", "6c", 0, 0, 0.3709], ["Cr", "9d", 0.5, 0, 0.5], ["Sn", "3a", 0, 0, 0], ["S", "6c", 0, 0, 0.2415], ["S", "18h", 0.162, 0.838, 0.0904]], "relaxed_in": "r²SCAN", "before_relaxation": {"source": "a guess, made by putting other elements into another crystal's structure, and relaxing or resizing it with learned potentials", "space_group": "R-3m", "cell": {"a": 7.034, "c": 17.659}, "sites": [["Cu", "6c", 0, 0, 0.3708], ["Cr", "9d", 0.5, 0, 0.5], ["Sn", "3a", 0, 0, 0], ["S", "6c", 0, 0, 0.2413], ["S", "18h", 0.162, 0.838, 0.09]]}}, "values": {"formation_energy_eV_per_atom": -0.8, "energy_above_hull_meV_per_atom": 6, "cohesive_energy_eV_per_atom": 4.02, "band_gap_eV": 0.0, "states_at_fermi_level_per_eV_per_atom": 0.38, "unenhanced_sommerfeld_coefficient_mJ_per_K2_per_mol_of_atoms": 0.9, "density_g_per_cm3": 4.34, "volume_Å3_per_atom": 17.99, "magnetic_order": "antiferromagnetic", "kind_of_order_is_decided_in_this_method": true, "net_moment_μB_per_formula_unit": 0.0, "formation_energy_with_spin_orbit_eV_per_atom": -0.799, "band_gap_with_spin_orbit_eV": 0.0, "states_at_fermi_level_with_spin_orbit_per_eV_per_atom": 0.39, "dimensions_of_bonding": 3, "is_polar": false, "nearest_neighbours_Å": {"Cu–S": 2.28, "Cr–S": 2.41, "Sn–S": 2.54}, "neighbours": {"Cu": "4 S (1 at 2.28 and 3 at 2.29 Å) [CuS₄ tetrahedron, angles 105 to 114°]", "Cr": "6 S (4 at 2.41 and 2 at 2.42 Å) [CrS₆ octahedron, angles 87 to 93°]", "Sn": "6 S at 2.54 Å [SnS₆ octahedron, angles 85 to 95°]", "S1": "1 Cu at 2.28 Å and 3 Cr at 2.42 Å", "S2": "1 Cu at 2.29 Å, 2 Cr at 2.41 Å and 1 Sn at 2.54 Å"}, "shortest_distances_of_other_pairs_Å": {"Cr–Cr": 3.52, "Cr–Sn": 3.57}, "lowest_mixture_of_other_formulas": [{"formula": "CuCr2S4", "space_group": "Fd-3m", "share_of_atoms": 0.5, "formation_energy_eV_per_atom": -0.89, "structure_is_from": "the Materials Project"}, {"formula": "CuCrSnS4", "space_group": "Imma", "share_of_atoms": 0.5, "formation_energy_eV_per_atom": -0.723, "structure_is_from": "the Materials Project"}], "energy_above_that_mixture_meV_per_atom": 6}, "notes_on_the_results": {"notes": ["Through its 4 S, Cu shares corners with 9 Cr and 3 Sn. Through its 6 S, Cr shares edges with 4 Cr and 2 Sn, and corners with 6 Cu. Through its 6 S, Sn shares edges with 6 Cr, and corners with 6 Cu.", "The formation energy is relative to fcc Cu, antiferromagnetic bcc Cr, grey Sn and orthorhombic S₈.", "The relaxed crystal is itself among the listed phases, one built by analogy with a form of Cu₂Cr₃SbS₈.", "Its Fermi level lies about 0.3 eV below a gap of about 0.7 eV, with 2 holes between them for every 28 atoms."]}, "run_times": {"relaxation_and_ground_state": ["The learned potential PET-OMat, first guess at the structure, which DFT may not use (14 atoms): 9 s on 4 vCPUs (Intel Xeon).", "r²SCAN single point, 4 runs (14 atoms): from 8 s (5×5×5 k-mesh, light settings) to 21 s (128 k-points, spin-polarised, light settings) on 4 vCPUs (AMD EPYC), summing to 55 s.", "r²SCAN single point, 9 runs (spin-polarised): from 9 s to 23 s (both of those: 28 atoms, 64 k-points, light settings) on 16 vCPUs (AMD EPYC), summing to 2.3 min.", "r²SCAN relaxation (14 atoms, 196 k-points, spin-polarised, 6 steps): 18 s on 16 vCPUs (AMD EPYC).", "r²SCAN single point with band energies (28 atoms, 196 k-points, bands at 68 k-points, spin-polarised): 50 s on 16 vCPUs (AMD EPYC).", "r²SCAN single point with density of states (28 atoms, 32 k-points, 256-point k-mesh for the density of states, spin-polarised): 20 s on 16 vCPUs (AMD EPYC).", "r²SCAN+SOC single point with density of states (28 atoms, 32 k-points, 256-point k-mesh for the density of states): 8.9 min on 16 vCPUs (AMD EPYC).", "Together these used 3.5 vCPU-hours."]}}